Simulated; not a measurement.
{"formula": "Ce2PaS6", "space_group": "Immm", "property": "plasma frequency and Fermi velocity", "method": {"name": "r²SCAN", "program": "The DFT code and BoltzTraP2 26.3.1", "known_error": "In our tests on 28 metals, its plasma frequencies missed the measured ones by 13% in the median and were mostly too high, most of all in the magnets Fe and FeSn, at 1.7 and 2.6 times the measured."}, "notes": ["BoltzTraP2 interpolated the bands from 240 irreducible k-points. The sums over the Fermi surface are at 300 K, without spin–orbit coupling. The plasma frequency is Drude's, unscreened. All electrons are taken to have one mean free path λ, which isn't calculated. Correlations that make electrons heavier are left out.", "In reality an actinide's 5f bands are much changed by spin–orbit coupling and by correlation, which are left out, so these figures are only a rough guide wherever those bands reach the Fermi level.", "These are the figures of the magnetic order that is given, and can change much with that order.", "Where Ce's 4f states lie at the Fermi level, their correlation can make the real velocity and plasma frequency far lower.", "The remaining notes are on the crystal's structure and ground state.", "Few compounds of Pa have been made, so a missing competing phase is likelier than usual.", "r²SCAN leaves the 4f electron of trivalent Ce at the Fermi level, which can make an insulator a metal. A partly filled 4f shell has several states in r²SCAN, and a calculation can end in one that is up to 0.1 eV per atom above the lowest.", "r²SCAN can give a metal moments that are too large, or that the real one lacks, and can choose the wrong order."], "caution": "Some of these results are doubtful; see the notes after them.", "structure": {"cell": {"a": 4.672, "b": 6.592, "c": 13.79}, "sites": [["Ce", "4i", 0, 0, 0.3329], ["Pa", "2a", 0, 0, 0], ["S", "4h", 0, 0.2634, 0.5], ["S", "8l", 0, 0.2459, 0.1612]], "relaxed_in": "r²SCAN", "starting_structure": "a calculated one from the Alexandria database"}, "values": {"plasma_frequency_eV": 0.72, "rms_fermi_velocity_1e5_m_per_s": 0.85, "resistivity_times_mean_free_path_1e-16_ohm_m2": 84.3, "lowest_plasma_frequency_eV": 0.03, "highest_plasma_frequency_eV": 1.06, "resistivity_times_mean_free_path_along_best_axis_1e-16_ohm_m2": 39.3, "resistivity_times_mean_free_path_along_worst_axis_1e-16_ohm_m2": null}, "ground_state": {"method": "r²SCAN", "program": "dft", "energy_above_hull_meV_per_atom": 0, "magnetic_order": "antiferromagnetic", "kind_of_order_is_decided_in_this_method": false}, "notes_on_the_results": {"notes": ["The plasma frequency is 1.06 eV along a, 0.65 along b and 0.03 along c, with a root mean square of 0.72. On their own k-mesh, these sums have 0.65 states per eV and atom at the Fermi level.", "The resistivity times λ is 39.3 × 10⁻¹⁶ Ω m² along a, 99.1 along b and 36000 along c, with a harmonic mean of 84.3. A product of over 999 isn't given as a value, since it is only rough, and the k-mesh's noise can make it far too low.", "A plasma frequency under 0.2 eV may be mostly the k-mesh's noise.", "The remaining notes are on the crystal's structure and ground state.", "The magnetic order is undecided, since the lowest states are too close to rank with confidence."]}, "run_times": {"this_property": ["r²SCAN single point with band energies, 5 runs (18 atoms, 216 k-points, spin-polarised): from 46 s (bands at 99 k-points) to 1.9 min (bands at 320 k-points) on 16 vCPUs, summing to 7.4 min.", "BoltzTraP2, band interpolation and Boltzmann transport, 3 runs (18 atoms, 4 bands): from 2 s (42 irreducible k-points) to 2 s (240 irreducible k-points) on 4 vCPUs (Intel Xeon), summing to 6 s.", "Together these used 2.0 vCPU-hours."]}}